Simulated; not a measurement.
{"formula": "CrF3", "space_group": "R-3c", "property": "relaxed structure and ground state", "method": {"name": "RPBE", "program": "dft", "in_general": "The crystal is relaxed with density functional theory in a plane-wave PAW code, using RPBE, a GGA functional, with spin. DFT starts from a learned potential's guess (PET-MAD or PET-OMat) where that lies near the starting structure, and from the starting structure too where the guess goes far. A few collinear magnetic orders are tried wherever a moment survives, and the relaxation keeps the starting symmetry unless such an order lowers it. All this is at 0 K, for perfectly ordered crystals, without zero-point energy, spin–orbit coupling, a Hubbard U or long-range dispersion forces."}, "structure": {"cell": {"a": 5.252, "c": 13.437}, "sites": [["Cr", "6b", 0, 0, 0], ["F", "18e", 0.4084, 0, 0.25]], "relaxed_in": "RPBE", "starting_structure": "a measured one from the Crystallography Open Database", "before_relaxation": {"space_group": "R-3c", "cell": {"a": 4.986, "c": 13.214}, "sites": [["Cr", "6b", 0, 0, 0], ["F", "18e", 0.3847, 0, 0.25]]}}, "values": {"volume_Å3_per_atom": 13.38, "density_g_per_cm3": 3.38, "formation_energy_eV_per_atom": -2.577, "band_gap_eV": 1.72, "least_direct_gap_eV": 1.73, "magnetic_order": "antiferromagnetic", "net_spin_moment_μB_per_formula_unit": 0.0, "largest_atomic_spin_moment_μB": 2.38}, "measured": ["Measured at an unlisted temperature: a = 4.986 Å and c = 13.214 Å (Acta Crystallographica B, 2004; COD 2102652). The relaxed volume is 12.8% larger. In the measured cell, the relaxed fractional coordinates put every atom within 0.12 Å of its measured place."], "notes_on_the_results": {"notes": ["Relaxed CrF₃: space group R-3c, 8 atoms in the primitive cell, 13.38 Å³ per atom, 3.38 g/cm³", "Neighbours: Cr has 6 F at 1.95 Å [CrF₆ octahedron]. F has 2 Cr at 1.95 Å (151° apart). The shortest Cr–Cr distance is 3.77 Å.", "Formation energy: −2.577 eV per atom, from antiferromagnetic bcc Cr (space group Im-3m) and F₂ molecules.", "Magnetism: antiferromagnetic, with no net moment. Spins are opposed in all of the Cr–Cr pairs at 3.77 Å and in none at 5.25 Å. The spins form alternating (001) layers, 2.2 Å apart. The pairs that F bridges at over 140° are Cr–F–Cr at 3.77 Å (151°), all opposed. The moments within atomic spheres, whose radii are about 0.4 of each atom's shortest bond and so grow with it, are Cr ±2.38 μB.", "This is the lowest state found from eight collinear starts. On the structure relaxed from parallel spins, rougher runs with fewer k-points give the states these energies in meV per Cr, by the share of Cr–Cr pairs that are opposed: this order (all at 3.75 Å and none at 5.20 Å), −10.3; 5/6 at 3.75 Å and 1/3 at 5.20 Å, −7.7; 2/3 at 3.75 Å and 2/3 at 5.20 Å, −6.4; 1/3 at 3.75 Å and 2/3 at 5.20 Å, −2.9; parallel, 0. With each relaxed and with the full k-points, this state lies 14.8 meV per Cr below parallel spins. The list leaves out further states, from −2.7 up.", "Band gap (RPBE): 1.72 eV, indirect, from the zone-boundary point k = (0, 0.5, 1) to Γ. The least direct gap is 1.73 eV, at the zone-boundary point k = (0, 0.5, 1). Here k is in the reciprocal axes of the conventional cell."]}, "run_times": {"this_calculation": ["The learned potential PET-OMat, first guess at the structure, which DFT may not use (8 atoms): 12 s on 4 vCPUs (Intel Xeon).", "RPBE single point, 11 runs: from 2 s (8 atoms, 4×4×4 k-mesh, light settings) to 6 s (32 atoms, 16 k-points, spin-polarised, light settings) on 4 vCPUs (AMD EPYC), summing to 41 s.", "RPBE relaxation, 2 runs (8 atoms, 108 k-points, spin-polarised): 5 s (6 steps) and 7 s (7 steps) on 4 vCPUs (AMD EPYC).", "RPBE relaxation (16 atoms, 64 k-points, spin-polarised, 6 steps): 6 s on 16 vCPUs (AMD EPYC).", "RPBE single point with band energies, 2 runs (8 atoms, 7×7×7 k-mesh, spin-polarised): 5 s (bands at 11 k-points) and 6 s (bands at 92 k-points) on 4 vCPUs (AMD EPYC).", "Together these used 6.7 vCPU-minutes."]}}